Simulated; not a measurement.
{"formula": "Sr3In2O5Br2", "space_group": "I4/mmm", "property": "relaxed structure and formation energy", "method": {"name": "r²SCAN+rVV10", "program": "dft", "known_error": "On layered crystals in our tests, it missed measured formation enthalpies by 0.08 eV per atom and volumes by 1.9% on average. Its competing phases and elements may have used any of our builds. Put on one zero, their energies agreed within 0.13 meV per atom in nine of ten, but about one magnetic run in fifty ended in another state."}, "notes": ["A learned potential took the relaxation's first steps, and DFT finished it. No distortion of lower symmetry was looked for, except any that an order of spins or orbitals brings, so the crystal may be unstable against one.", "The hull is built from a list of measured and predicted phases of these elements, in the same method. Most of those were relaxed by a learned potential and then loosely by DFT, which in a few left the potential's cell as it was.", "A label such as Sr1 counts that element's sites, in the structure's order.", "Our list of phases has no other structure of this formula, so none was compared.", "The gap of an oxide of Zn, Cd, In or tetravalent Sn in r²SCAN+rVV10 is often half the real one."], "structure": {"cell": {"a": 4.171, "c": 25.04}, "sites": [["Sr", "2a", 0, 0, 0], ["Sr", "4e", 0, 0, 0.1529], ["In", "4e", 0, 0, 0.4178], ["O", "2b", 0, 0, 0.5], ["O", "8g", 0, 0.5, 0.093], ["Br", "4e", 0, 0, 0.2952]], "relaxed_in": "r²SCAN+rVV10", "before_relaxation": {"source": "a calculated one from the Alexandria database", "space_group": "I4/mmm", "cell": {"a": 4.222, "c": 26.114}, "sites": [["Sr", "2a", 0, 0, 0], ["Sr", "4e", 0, 0, 0.1494], ["In", "4e", 0, 0, 0.4198], ["O", "2b", 0, 0, 0.5], ["O", "8g", 0, 0.5, 0.0915], ["Br", "4e", 0, 0, 0.2992]]}}, "values": {"formation_energy_eV_per_atom": -2.432, "energy_above_hull_meV_per_atom": 49, "cohesive_energy_eV_per_atom": 4.79, "band_gap_eV": 2.44, "gap_is_direct": false, "least_direct_gap_eV": 3.4, "density_g_per_cm3": 5.58, "volume_Å3_per_atom": 18.15, "magnetic_order": "none", "dimensions_of_bonding": 3, "is_polar": false, "nearest_neighbours_Å": {"In–O": 2.06, "Sr–O": 2.57, "In–Br": 3.07}, "neighbours": {"Sr1": "12 O (4 at 2.95 and 8 at 3.13 Å) [SrO₁₂ cuboctahedron]", "Sr2": "4 O at 2.57 Å, 5 Br (4 at 3.22 and 1 at 3.56 Å) and 4 In at 3.44 Å", "In": "5 O (1 at 2.06 and 4 at 2.10 Å) and 1 Br at 3.07 Å", "O1": "2 In at 2.06 Å (180° apart) and 4 Sr at 2.95 Å", "O2": "2 In at 2.10 Å (165° apart) and 4 Sr (2 at 2.57 and 2 at 3.13 Å)", "Br": "1 In at 3.07 Å and 5 Sr (4 at 3.22 and 1 at 3.56 Å)"}, "shortest_distances_of_other_pairs_Å": {"Sr–Sr": 3.83}, "lowest_mixture_of_other_formulas": [{"formula": "SrIn2O4", "space_group": "Pnma", "share_of_atoms": 0.583, "formation_energy_eV_per_atom": -2.313, "structure_is_from": "the Materials Project"}, {"formula": "Sr4OBr6", "space_group": "P6_3mc", "share_of_atoms": 0.306, "formation_energy_eV_per_atom": -2.597, "structure_is_from": "the Materials Project"}, {"formula": "SrO", "space_group": "Fm-3m", "share_of_atoms": 0.111, "formation_energy_eV_per_atom": -3.043, "structure_is_from": "the Materials Project"}], "energy_above_that_mixture_meV_per_atom": 49}, "notes_on_the_results": {"notes": ["Through its 12 O, Sr1 shares faces with 6 Sr and 8 In, and corners with 12 Sr. Through its 4 O and 5 Br, Sr2 shares faces with 5 Sr and 4 In, edges with 4 Sr, and corners with 8 Sr and 1 In. Through its 5 O and 1 Br, In shares faces with 8 Sr, and corners with 1 Sr and 5 In (In–O–In 165 to 180°).", "The crystal's strongest bonds, judged by their lengths, formed layers before its relaxation, and now form a three-dimensional network. A bond that joins them, Sr–Br, has shortened from 3.91 to 3.56 Å.", "The formation energy is relative to fcc Sr (ferromagnetic in r²SCAN+rVV10, unlike the real metal; the moments lower that metal by about 8 meV per Sr atom), fcc In, O₂ molecules and solid Br₂.", "No moments survive from a start with parallel spins.", "The band gap is indirect, from the zone-boundary point k = (0.5, 0.5, 0) to Γ. The least direct gap lies at Γ. Here k is in the reciprocal axes of the conventional cell."]}, "run_times": {"relaxation_and_ground_state": ["The learned potential PET-MAD, first guess at the structure, which DFT may not use (12 atoms): 10 s on 4 vCPUs (AMD EPYC).", "r²SCAN+rVV10 single point, 2 runs (12 atoms): 16 s (49 k-points, spin-polarised) and 19 s (243 k-points) on 4 vCPUs (Intel Xeon).", "r²SCAN+rVV10 relaxation (12 atoms, 49 k-points, 7 steps): 22 s on 4 vCPUs (Intel Xeon).", "r²SCAN+rVV10 single point with band energies, 2 runs (12 atoms, 49 k-points): 15 s (bands at 11 k-points) and 21 s (bands at 45 k-points) on 4 vCPUs (Intel Xeon).", "Together these used 6.9 vCPU-minutes."]}}